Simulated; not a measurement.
{"formula": "MnCoRuSb", "space_group": "F-43m", "property": "orbital make-up of the electronic states", "method": {"name": "r²SCAN, with Löwdin's projections of the states", "program": "our DFT code", "known_error": "In our tests on 61 crystals, our DFT code and VASP agreed within 0.05 eV on a centre and 1 point on a share nine times in ten, but another choice of orbitals often changes a share by 10 to 60% of itself, and typically moves a centre by 0.1 eV, or by 0.3 for an early metal's d and 0.7 for a metal's p."}, "notes": ["Our DFT code projects the states on free atoms' orbitals, made orthogonal by Löwdin's method, and our own script averages over energy, so counts and shares are approximate.", "A shell's centre is the mean energy of the middle 80% of its filled states, over all its element's atoms, and its marks are the means around their 10% and 90% points. Its count includes its share of the bonds, so a formally empty shell has one too.", "Energies are from the Fermi level, and states are counted down to −12 eV, or −17 for Sb 5s and Sb 5p. A shell may have gaps between its marks, so its centre is a mean and needn't be a level. Weight in a distant band can pull a mark far out, and the centre too.", "Densities of states are of both spins, and are converged to about 5%, except beside narrow peaks and in dips. Those at the Fermi level are averaged over about 0.1 eV, so beside a steep edge they take in its tail.", "The rest of the states lies in shells that aren't named, such as most elements' outer s, or in no orbital, as between the atoms. Most metals' empty p shells aren't projected on, so their neighbours' counts and shares take in part of that weight.", "These states are calculated without spin–orbit coupling, which would split Sb 5p.", "The remaining notes are on the crystal's structure and ground state.", "r²SCAN puts the magnetic metals Cr, Fe and Co too low in energy beside many of their compounds, so one that has been made can seem unstable, most of all where that element is among its competing phases.", "r²SCAN can give a metal moments that are too large, or that the real one lacks, and can choose the wrong order."], "values": {"filled_shells": {"Mn 3d": {"electrons_per_atom": 5.7, "centre_eV": -2.7, "lower_mark_eV": -4.6, "upper_mark_eV": -1.0}, "Co 3d": {"electrons_per_atom": 8.0, "centre_eV": -2.1, "lower_mark_eV": -4.1, "upper_mark_eV": -0.9}, "Ru 4d": {"electrons_per_atom": 7.7, "centre_eV": -2.66, "lower_mark_eV": -5.5, "upper_mark_eV": -0.9}, "Sb 5s": {"electrons_per_atom": 1.5, "centre_eV": -11.19, "lower_mark_eV": -12.0, "upper_mark_eV": -7.2}, "Sb 5p": {"electrons_per_atom": 3.5, "centre_eV": -5.15, "lower_mark_eV": -7.0, "upper_mark_eV": -1.9}}, "states_at_the_fermi_level_per_eV_per_atom": 0.32, "mean_states_per_eV_per_atom_in_ranges_from_the_fermi_level": {"−1.5 to 0 eV": 1.07, "−0.3 to 0 eV": 0.29, "0 to 0.3 eV": 0.29, "0 to 1.5 eV": 0.48}, "shares_at_the_fermi_level_percent": {"Ru 4d": 48, "Mn 3d": 15, "Co 3d": 12, "Sb 5p": 12, "Sb 5s": 1, "the rest": 11}, "states_at_the_fermi_level_per_eV_per_atom_of_its_element": {"Mn 3d": 0.19, "Co 3d": 0.16, "Ru 4d": 0.6, "Sb 5s": 0.015, "Sb 5p": 0.15}}, "structure": {"cell": {"a": 6.114}, "sites": [["Mn", "4a", 0, 0, 0], ["Co", "4c", 0.25, 0.25, 0.25], ["Ru", "4d", 0.75, 0.75, 0.75], ["Sb", "4b", 0.5, 0.5, 0.5]], "relaxed_in": "r²SCAN", "starting_structure": "a calculated one from the Open Quantum Materials Database"}, "ground_state": {"method": "r²SCAN", "program": "our DFT code", "energy_above_hull_meV_per_atom": 43, "magnetic_order": "ferromagnetic"}, "notes_on_the_results": {"notes": ["Within 1.5 eV of the Fermi level the density of states, per eV and atom and averaged over about 0.1 eV, is highest (2.05) at −1.40 eV. It stays above half of that from −2.73 to −0.73 eV, which reaches beyond those 1.5 eV. Within 1.5 eV of the Fermi level it is lowest (0.21) at +0.90 eV."]}, "run_times": {"this_property": ["Our DFT code, r²SCAN single point with density of states (4 atoms, 10×10×10 k-mesh, 19×19×19 k-mesh for the density of states, spin-polarised): 47 s on 4 vCPUs (AMD EPYC)."]}}